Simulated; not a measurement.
{"formula": "BaNd2ZnS5", "space_group": "I4/mcm", "property": "electronic permittivity and Born charges", "method": {"name": "HSE06 perturbation theory, with the ions held, on the structure from r²SCAN", "program": "our DFT code", "known_error": "In our tests of HSE06 on 19 crystals without moments, the electronic permittivity was typically 2% from the measured one, and at worst 35% too low, but no tested crystal had 4f in the core."}, "notes": ["The indices and the reflectance, at normal incidence, hold well below the gap and above the vibrations, and the polarisability is by Clausius and Mossotti's relation. A single permittivity is a mean over directions, and the single index and the reflectance follow from the mean electronic permittivity. The principal indices are listed lowest first, and the birefringence is their spread.", "Tensors have x along a and y in the plane of a and b, and a Born tensor is that of the atom at its site's listed position, with a row for each direction of the field. An element's sites are numbered in the structure's order.", "The structure's stability wasn't tested in HSE06.", "The remaining notes are on the crystal's structure and ground state.", "Nd is calculated as trivalent, with its 4f electrons held in the core, so their moment and levels are left out. Its PAW file is pslibrary's, regenerated with an added f projector that was set by agreement with VASP.", "The gap in r²SCAN is typically 20 to 30% too narrow, by our tests."], "structure": {"cell": {"a": 7.895, "c": 13.629}, "sites": [["Ba", "4a", 0, 0, 0.25], ["Nd", "8h", 0.1621, 0.6621, 0], ["Zn", "4b", 0, 0.5, 0.25], ["S", "4c", 0, 0, 0], ["S", "16l", 0.1488, 0.6488, 0.3655]], "relaxed_in": "r²SCAN", "starting_structure": "a measured one from the Crystallography Open Database"}, "values": {"electronic_permittivity": 6.12, "refractive_index": 2.47, "principal_refractive_indices": [2.444, 2.489, 2.489], "birefringence": 0.045, "reflectance_below_the_gap": 0.18, "electronic_polarisability_Å3_per_formula_unit": 32.0, "electronic_permittivity_tensor": [[6.19, 0, 0], [0, 6.19, 0], [0, 0, 5.97]], "born_charges_e": [{"site": "Ba", "mean": 2.92, "tensor": [[2.69, 0, 0], [0, 2.69, 0], [0, 0, 3.36]]}, {"site": "Nd", "mean": 4.0, "tensor": [[4.39, 0.22, 0], [0.22, 4.39, 0], [0, 0, 3.24]]}, {"site": "Zn", "mean": 2.12, "tensor": [[1.64, 0, 0], [0, 1.64, 0], [0, 0, 3.08]]}, {"site": "S1", "mean": -2.75, "tensor": [[-3.24, 0.26, 0], [-0.26, -3.24, 0], [0, 0, -1.78]]}, {"site": "S2", "mean": -2.57, "tensor": [[-2.47, -0.28, -0.28], [-0.28, -2.47, -0.28], [-0.23, -0.23, -2.78]]}]}, "ground_state": {"method": "r²SCAN", "program": "our DFT code", "energy_above_hull_meV_per_atom": 14, "magnetic_order_without_4f_moments": "none"}, "notes_on_the_results": {"notes": ["The field's first k-mesh was too coarse, so HSE06's response is from a finer one."]}, "run_times": {"this_property": ["Our DFT code, HSE06 single point (18 atoms, 16 k-points): 62 s on 16 vCPUs (AMD EPYC).", "Our DFT code, HSE06 DFPT permittivity and Born charges with their ground state, 2 runs (18 atoms): 8.1 min (16 k-points) and 7.2 h (75 k-points) on 32 vCPUs (AMD EPYC).", "Our DFT code, r²SCAN DFPT permittivity and Born charges with their ground state, 2 runs (18 atoms): 43 s (16 k-points) and 2.2 min (32 k-points, 32-point k-mesh for the field's response in a reduced basis) on 16 vCPUs (AMD EPYC).", "Together these used 234 vCPU-hours."]}}